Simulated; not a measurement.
{"material": "amorphous Hf₀.₉La₀.₁O₁.₆₇N₀.₁₉ on GaN", "family": "amorphous insulators on GaN and silicon carbide", "design": {"channel": "GaN", "host": "Hf", "guest": "La", "share": 0.1, "nitrogen": 0.1}, "what": "one periodic stack of amorphous Hf₀.₉La₀.₁O₁.₆₇N₀.₁₉ and GaN(0001), with two interfaces", "formula": "Ga120Hf33La4H18N128O69", "method": "Quenched from the melt with the learned potential PET-MAD, and partly relaxed in r²SCAN with the channel's inner planes held. The barriers use this stack's line-up, HSE06 edges for the channel, and dielectric-dependent PBE0 edges for the vibrating glass. The channel is two mirrored halves, whose backs are capped with hydrogen and face each other across a gap.", "check_against_measurements": {"summary": "Barriers for holes were compared with 18 photoemission values from three groups, mostly of simple oxides on GaN. A change of insulator within one group's values was 0.63 eV off, against 1.03 eV for predicting no change, but among the metal oxides alone it was hardly better than predicting no change. Barriers for electrons failed the same check (1.6 eV off, no better than no change), and oxynitrides, the interface's own dipole and the other properties are unchecked.", "properties": {"barrier for holes": {"bar": "missed, with an error in a change of 0.63 eV, where 0.5 was allowed and predicting no change gives 1.03", "least_change_taken_as_resolved": "0.65 eV"}}, "failed": {"barrier for electrons": "an error in a change of 1.63 eV, against a bar of 0.50 and 1.60 for predicting no change"}}, "known_limit": "Against 12 measured cases on GaN and SiC, ten of this method's conduction edges were within about 0.8 eV, as often high as low. MgO's was about 3 eV too low, and that of an oxide of Al and Ti 1.5 eV too high. So a change in the barrier for electrons between insulators was no better than predicting none.", "caveats": ["By our own rule, a cell is partly crystallised if its cations' strongest Bragg peak is over half a perfect crystal's. Glassy ones have 0.15 to 0.4 of it, and some lie between.", "The hybrid's gaps of these glasses can miss those of real films by about 2 eV either way. Silica's is 9.9 eV against a measured 8.9 (Afanas'ev and Stesmans, 2000), and MgO's barriers on GaN are 2.3 eV for holes and 0.1 for electrons, against a measured 1.2 and 2.8 (Supardan and colleagues, 2019)."], "against_photoemission": "This very pair wasn't compared. In the check's HfO₂ on GaN, the barrier for holes is 0.31 eV above the median of 2 series of measurements (whose values span 1.3 eV). Nitrogen moves the valence edge, and this design may miss by another amount.", "quench_ps": 13.8, "partly_crystallised": false, "strongest_bragg_peak_of_the_cations": 0.282, "barriers_ev": {"electrons": 1.66, "holes": 0.293}, "r2scan_gap_at_one_k_point_ev": 1.999, "largest_force_left_ev_angstrom": 0.048, "structure_from_learned_potential": {"lattice_angstrom": [[9.567, 5.524, 0.0], [-9.567, 5.524, 0.0], [0.0, 0.0, 44.753]], "sites_fractional": [["Ga", 0.9969, 0.5065, 0.6253], ["Ga", 0.1624, 0.8411, 0.6293], ["Ga", 0.9942, 0.0014, 0.6265], ["Ga", 0.1601, 0.3333, 0.6261], ["Ga", 0.3269, 0.668, 0.6275], ["Ga", 0.3319, 0.1695, 0.6284], ["Ga", 0.4953, 0.5028, 0.627], ["Ga", 0.6607, 0.8376, 0.6259], ["Ga", 0.4989, 0.004, 0.6292], ["Ga", 0.6629, 0.3369, 0.6275], ["Ga", 0.831, 0.6739, 0.6256], ["Ga", 0.8284, 0.173, 0.6251], ["N", 0.1631, 0.6742, 0.6129], ["N", 0.3336, 0.0045, 0.6135], ["N", 0.1646, 0.1678, 0.6136], ["N", 0.3282, 0.5004, 0.6129], ["N", 0.4936, 0.8362, 0.6127], ["N", 0.4973, 0.3366, 0.6133], ["N", 0.6619, 0.6699, 0.6126], ["N", 0.8283, 0.0045, 0.6124], ["N", 0.6611, 0.1706, 0.6127], ["N", 0.8281, 0.5036, 0.613], ["N", 0.9963, 0.8374, 0.612], ["N", 0.9962, 0.3384, 0.6117], ["Ga", 0.1668, 0.6686, 0.5692], ["Ga", 0.3336, 0.0004, 0.5698], ["Ga", 0.1671, 0.1666, 0.5692], ["Ga", 0.333, 0.5003, 0.5691], ["Ga", 0.4988, 0.834, 0.5691], ["Ga", 0.4995, 0.3334, 0.5693], ["Ga", 0.6659, 0.6669, 0.5688], ["Ga", 0.8328, 0.0002, 0.5687], ["Ga", 0.665, 0.1666, 0.5689], ["Ga", 0.8323, 0.5001, 0.5688], ["Ga", 0.0004, 0.8339, 0.5688], ["Ga", 0.9997, 0.334, 0.5683], ["N", 0.0, 0.5, 0.5546], ["N", 0.1667, 0.8333, 0.5546], ["N", 0.0, 0.0, 0.5546], ["N", 0.1667, 0.3333, 0.5546], ["N", 0.3333, 0.6667, 0.5546], ["N", 0.3333, 0.1667, 0.5546], ["N", 0.5, 0.5, 0.5546], ["N", 0.6667, 0.8333, 0.5546], ["N", 0.5, 0.0, 0.5546], ["N", 0.6667, 0.3333, 0.5546], ["N", 0.8333, 0.6667, 0.5546], ["N", 0.8333, 0.1667, 0.5546], ["Ga", 0.0, 0.5, 0.5109], ["Ga", 0.1667, 0.8333, 0.5109], ["Ga", 0.0, 0.0, 0.5109], ["Ga", 0.1667, 0.3333, 0.5109], ["Ga", 0.3333, 0.6667, 0.5109], ["Ga", 0.3333, 0.1667, 0.5109], ["Ga", 0.5, 0.5, 0.5109], ["Ga", 0.6667, 0.8333, 0.5109], ["Ga", 0.5, 0.0, 0.5109], ["Ga", 0.6667, 0.3333, 0.5109], ["Ga", 0.8333, 0.6667, 0.5109], ["Ga", 0.8333, 0.1667, 0.5109], ["N", 0.1667, 0.6667, 0.4966], ["N", 0.3333, 1.0, 0.4966], ["N", 0.1667, 0.1667, 0.4966], ["N", 0.3333, 0.5, 0.4966], ["N", 0.5, 0.8333, 0.4966], ["N", 0.5, 0.3333, 0.4966], ["N", 0.6667, 0.6667, 0.4966], ["N", 0.8333, 1.0, 0.4966], ["N", 0.6667, 0.1667, 0.4966], ["N", 0.8333, 0.5, 0.4966], ["N", 0.0, 0.8333, 0.4966], ["N", 1.0, 0.3333, 0.4966], ["Ga", 0.1667, 0.6667, 0.4528], ["Ga", 0.3333, 1.0, 0.4528], ["Ga", 0.1667, 0.1667, 0.4528], ["Ga", 0.3333, 0.5, 0.4528], ["Ga", 0.5, 0.8333, 0.4528], ["Ga", 0.5, 0.3333, 0.4528], ["Ga", 0.6667, 0.6667, 0.4528], ["Ga", 0.8333, 1.0, 0.4528], ["Ga", 0.6667, 0.1667, 0.4528], ["Ga", 0.8333, 0.5, 0.4528], ["Ga", 0.0, 0.8333, 0.4528], ["Ga", 1.0, 0.3333, 0.4528], ["N", 0.0, 0.5, 0.4385], ["N", 0.1667, 0.8333, 0.4385], ["N", 0.0, 0.0, 0.4385], ["N", 0.1667, 0.3333, 0.4385], ["N", 0.3333, 0.6667, 0.4385], ["N", 0.3333, 0.1667, 0.4385], ["N", 0.5, 0.5, 0.4385], ["N", 0.6667, 0.8333, 0.4385], ["N", 0.5, 0.0, 0.4385], ["N", 0.6667, 0.3333, 0.4385], ["N", 0.8333, 0.6667, 0.4385], ["N", 0.8333, 0.1667, 0.4385], ["Ga", 0.0, 0.5, 0.3948], ["Ga", 0.1667, 0.8333, 0.3948], ["Ga", 0.0, 0.0, 0.3948], ["Ga", 0.1667, 0.3333, 0.3948], ["Ga", 0.3333, 0.6667, 0.3948], ["Ga", 0.3333, 0.1667, 0.3948], ["Ga", 0.5, 0.5, 0.3948], ["Ga", 0.6667, 0.8333, 0.3948], ["Ga", 0.5, 0.0, 0.3948], ["Ga", 0.6667, 0.3333, 0.3948], ["Ga", 0.8333, 0.6667, 0.3948], ["Ga", 0.8333, 0.1667, 0.3948], ["N", 0.1667, 0.6667, 0.3805], ["N", 0.3333, 1.0, 0.3805], ["N", 0.1667, 0.1667, 0.3805], ["N", 0.3333, 0.5, 0.3805], ["N", 0.5, 0.8333, 0.3805], ["N", 0.5, 0.3333, 0.3805], ["N", 0.6667, 0.6667, 0.3805], ["N", 0.8333, 1.0, 0.3805], ["N", 0.6667, 0.1667, 0.3805], ["N", 0.8333, 0.5, 0.3805], ["N", 0.0, 0.8333, 0.3805], ["N", 1.0, 0.3333, 0.3805], ["H", 0.3333, 1.0, 0.3577], ["H", 0.1667, 0.1667, 0.3577], ["H", 0.3333, 0.5, 0.3577], ["H", 0.5, 0.8333, 0.3577], ["H", 0.6667, 0.6667, 0.3577], ["H", 0.6667, 0.1667, 0.3577], ["H", 0.8333, 0.5, 0.3577], ["H", 0.0, 0.8333, 0.3577], ["H", 1.0, 0.3333, 0.3577], ["Ga", 0.9998, 0.4935, 0.0013], ["Ga", 0.1661, 0.8283, 0.9988], ["Ga", 0.0018, 0.9982, 0.0011], ["Ga", 0.1638, 0.3259, 0.0005], ["Ga", 0.3313, 0.6616, 0.9988], ["Ga", 0.332, 0.1593, 0.9992], ["Ga", 0.4983, 0.4966, 0.0074], ["Ga", 0.6666, 0.8332, 0.0002], ["Ga", 0.5031, 0.9971, 0.997], ["Ga", 0.6653, 0.3263, 0.9994], ["Ga", 0.8382, 0.662, 0.0002], ["Ga", 0.8334, 0.1648, 0.9982], ["N", 0.1658, 0.6632, 0.0141], ["N", 0.3348, 0.9954, 0.0134], ["N", 0.1695, 0.163, 0.0148], ["N", 0.3305, 0.4944, 0.015], ["N", 0.4988, 0.8296, 0.0142], ["N", 0.4982, 0.3282, 0.0136], ["N", 0.6689, 0.6644, 0.013], ["N", 0.8338, 0.9975, 0.0144], ["N", 0.666, 0.1618, 0.0137], ["N", 0.831, 0.4937, 0.0149], ["N", 0.0008, 0.8306, 0.0142], ["N", 0.9996, 0.3269, 0.0149], ["Ga", 0.1667, 0.6668, 0.0577], ["Ga", 0.3339, 0.9989, 0.0572], ["Ga", 0.1673, 0.1663, 0.0581], ["Ga", 0.3311, 0.4997, 0.0589], ["Ga", 0.4996, 0.8336, 0.0575], ["Ga", 0.4998, 0.3305, 0.0585], ["Ga", 0.669, 0.6686, 0.0585], ["Ga", 0.8337, 0.0006, 0.0578], ["Ga", 0.6665, 0.1651, 0.0573], ["Ga", 0.8331, 0.4989, 0.0581], ["Ga", 0.001, 0.8334, 0.0579], ["Ga", 0.9993, 0.3318, 0.0581], ["N", 0.0, 0.5, 0.0723], ["N", 0.1667, 0.8333, 0.0723], ["N", 0.0, 0.0, 0.0723], ["N", 0.1667, 0.3333, 0.0723], ["N", 0.3333, 0.6667, 0.0723], ["N", 0.3333, 0.1667, 0.0723], ["N", 0.5, 0.5, 0.0723], ["N", 0.6667, 0.8333, 0.0723], ["N", 0.5, 0.0, 0.0723], ["N", 0.6667, 0.3333, 0.0723], ["N", 0.8333, 0.6667, 0.0723], ["N", 0.8333, 0.1667, 0.0723], ["Ga", 0.0, 0.5, 0.1161], ["Ga", 0.1667, 0.8333, 0.1161], ["Ga", 0.0, 0.0, 0.1161], ["Ga", 0.1667, 0.3333, 0.1161], ["Ga", 0.3333, 0.6667, 0.1161], ["Ga", 0.3333, 0.1667, 0.1161], ["Ga", 0.5, 0.5, 0.1161], ["Ga", 0.6667, 0.8333, 0.1161], ["Ga", 0.5, 0.0, 0.1161], ["Ga", 0.6667, 0.3333, 0.1161], ["Ga", 0.8333, 0.6667, 0.1161], ["Ga", 0.8333, 0.1667, 0.1161], ["N", 0.1667, 0.6667, 0.1304], ["N", 0.3333, 1.0, 0.1304], ["N", 0.1667, 0.1667, 0.1304], ["N", 0.3333, 0.5, 0.1304], ["N", 0.5, 0.8333, 0.1304], ["N", 0.5, 0.3333, 0.1304], ["N", 0.6667, 0.6667, 0.1304], ["N", 0.8333, 1.0, 0.1304], ["N", 0.6667, 0.1667, 0.1304], ["N", 0.8333, 0.5, 0.1304], ["N", 0.0, 0.8333, 0.1304], ["N", 1.0, 0.3333, 0.1304], ["Ga", 0.1667, 0.6667, 0.1741], ["Ga", 0.3333, 1.0, 0.1741], ["Ga", 0.1667, 0.1667, 0.1741], ["Ga", 0.3333, 0.5, 0.1741], ["Ga", 0.5, 0.8333, 0.1741], ["Ga", 0.5, 0.3333, 0.1741], ["Ga", 0.6667, 0.6667, 0.1741], ["Ga", 0.8333, 1.0, 0.1741], ["Ga", 0.6667, 0.1667, 0.1741], ["Ga", 0.8333, 0.5, 0.1741], ["Ga", 0.0, 0.8333, 0.1741], ["Ga", 1.0, 0.3333, 0.1741], ["N", 0.0, 0.5, 0.1884], ["N", 0.1667, 0.8333, 0.1884], ["N", 0.0, 0.0, 0.1884], ["N", 0.1667, 0.3333, 0.1884], ["N", 0.3333, 0.6667, 0.1884], ["N", 0.3333, 0.1667, 0.1884], ["N", 0.5, 0.5, 0.1884], ["N", 0.6667, 0.8333, 0.1884], ["N", 0.5, 0.0, 0.1884], ["N", 0.6667, 0.3333, 0.1884], ["N", 0.8333, 0.6667, 0.1884], ["N", 0.8333, 0.1667, 0.1884], ["Ga", 0.0, 0.5, 0.2321], ["Ga", 0.1667, 0.8333, 0.2321], ["Ga", 0.0, 0.0, 0.2321], ["Ga", 0.1667, 0.3333, 0.2321], ["Ga", 0.3333, 0.6667, 0.2321], ["Ga", 0.3333, 0.1667, 0.2321], ["Ga", 0.5, 0.5, 0.2321], ["Ga", 0.6667, 0.8333, 0.2321], ["Ga", 0.5, 0.0, 0.2321], ["Ga", 0.6667, 0.3333, 0.2321], ["Ga", 0.8333, 0.6667, 0.2321], ["Ga", 0.8333, 0.1667, 0.2321], ["N", 0.1667, 0.6667, 0.2464], ["N", 0.3333, 1.0, 0.2464], ["N", 0.1667, 0.1667, 0.2464], ["N", 0.3333, 0.5, 0.2464], ["N", 0.5, 0.8333, 0.2464], ["N", 0.5, 0.3333, 0.2464], ["N", 0.6667, 0.6667, 0.2464], ["N", 0.8333, 1.0, 0.2464], ["N", 0.6667, 0.1667, 0.2464], ["N", 0.8333, 0.5, 0.2464], ["N", 0.0, 0.8333, 0.2464], ["N", 1.0, 0.3333, 0.2464], ["H", 0.3333, 1.0, 0.2692], ["H", 0.1667, 0.1667, 0.2692], ["H", 0.3333, 0.5, 0.2692], ["H", 0.5, 0.8333, 0.2692], ["H", 0.6667, 0.6667, 0.2692], ["H", 0.6667, 0.1667, 0.2692], ["H", 0.8333, 0.5, 0.2692], ["H", 0.0, 0.8333, 0.2692], ["H", 1.0, 0.3333, 0.2692], ["Hf", 0.4606, 0.8956, 0.8069], ["O", 0.9681, 0.0043, 0.6675], ["O", 0.3452, 0.8234, 0.9056], ["O", 0.3603, 0.1893, 0.6707], ["O", 0.7084, 0.0457, 0.8109], ["Hf", 0.9813, 0.4119, 0.7554], ["Hf", 0.4329, 0.1065, 0.8531], ["O", 0.2702, 0.8415, 0.7851], ["O", 0.4973, 0.0974, 0.8075], ["O", 0.211, 0.1458, 0.7806], ["O", 0.8118, 0.8812, 0.782], ["O", 0.5468, 0.5245, 0.8615], ["Hf", 0.7397, 0.9872, 0.8529], ["O", 0.9478, 0.0479, 0.839], ["O", 0.226, 0.3428, 0.8295], ["O", 0.192, 0.9584, 0.7271], ["Hf", 0.1533, 0.2483, 0.7499], ["O", 0.6641, 0.3277, 0.9584], ["O", 0.0991, 0.6257, 0.8461], ["O", 0.0218, 0.596, 0.7778], ["O", 0.8332, 0.8203, 0.9187], ["O", 0.9742, 0.6967, 0.7205], ["O", 0.6724, 0.3458, 0.6708], ["La", 0.8021, 0.6717, 0.7628], ["O", 0.3276, 0.8934, 0.8452], ["Hf", 0.3338, 0.008, 0.6931], ["O", 0.8209, 0.8198, 0.7196], ["O", 0.8278, 0.343, 0.9037], ["O", 0.2882, 0.3429, 0.9061], ["N", 0.6678, 0.5199, 0.7176], ["O", 0.7485, 0.4061, 0.8501], ["Hf", 0.3345, 0.9833, 0.9326], ["Hf", 0.0916, 0.7571, 0.8135], ["Hf", 0.9597, 0.1592, 0.6929], ["O", 0.9913, 0.5132, 0.6677], ["Hf", 0.8309, 0.4661, 0.9377], ["O", 0.361, 0.3462, 0.7342], ["Hf", 0.1519, 0.4695, 0.8247], ["O", 0.2487, 0.5237, 0.8694], ["N", 0.6425, 0.1316, 0.8592], ["Hf", 0.052, 0.987, 0.8697], ["N", 0.5125, 0.0106, 0.673], ["Hf", 0.7627, 0.0289, 0.7671], ["O", 0.9463, 0.3487, 0.8266], ["O", 0.5742, 0.5528, 0.7904], ["Hf", 0.6529, 0.4931, 0.8261], ["O", 0.5016, 0.7037, 0.8994], ["O", 0.6682, 0.845, 0.9584], ["Hf", 0.7441, 0.2575, 0.8179], ["Hf", 0.0166, 0.8944, 0.6994], ["Hf", 0.9146, 0.5705, 0.8698], ["N", 0.4932, 0.9845, 0.9546], ["Hf", 0.8474, 0.004, 0.9349], ["O", 0.4626, 0.1258, 0.8998], ["Hf", 0.1826, 0.1748, 0.9322], ["O", 0.0295, 0.8361, 0.7767], ["O", 0.8669, 0.65, 0.9597], ["N", 0.0556, 0.3275, 0.7221], ["O", 0.0589, 0.0868, 0.72], ["O", 0.8694, 0.6472, 0.8259], ["Hf", 0.6773, 0.1815, 0.6973], ["O", 0.1042, 0.934, 0.8293], ["Hf", 0.6709, 0.6811, 0.8916], ["La", 0.1646, 0.4835, 0.9261], ["Hf", 0.8374, 0.5274, 0.6948], ["O", 0.3297, 0.666, 0.8142], ["Hf", 0.9951, 0.78, 0.9257], ["O", 0.9743, 0.1397, 0.7745], ["O", 0.8208, 0.1882, 0.6668], ["O", 0.9892, 0.7821, 0.878], ["O", 0.6777, 0.3767, 0.7935], ["O", 0.9865, 0.4649, 0.9608], ["Hf", 0.1402, 0.497, 0.6898], ["O", 0.1636, 0.4267, 0.7772], ["N", 0.3357, 0.6421, 0.9578], ["O", 0.8297, 0.6836, 0.6679], ["O", 0.4662, 0.2942, 0.8343], ["O", 0.7609, 0.0775, 0.7208], ["N", 0.1588, 0.8847, 0.6696], ["O", 0.7595, 0.8189, 0.8612], ["O", 0.7659, 0.5624, 0.9025], ["La", 0.4507, 0.2325, 0.7741], ["O", 0.8335, 0.3763, 0.7206], ["Hf", 0.4872, 0.3559, 0.6994], ["O", 0.0095, 0.012, 0.9596], ["Hf", 0.3551, 0.733, 0.8666], ["O", 0.2584, 0.1384, 0.8662], ["O", 0.5102, 0.1912, 0.7197], ["Hf", 0.1639, 0.7739, 0.7455], ["O", 0.1209, 0.3206, 0.6671], ["O", 0.0212, 0.6135, 0.9113], ["O", 0.831, 0.1481, 0.9574], ["O", 0.8066, 0.2418, 0.773], ["O", 0.635, 0.8211, 0.6673], ["Hf", 0.662, 0.1558, 0.9037], ["Hf", 0.6649, 0.6857, 0.6938], ["O", 0.0089, 0.1054, 0.9036], ["La", 0.4209, 0.6105, 0.7682], ["O", 0.1637, 0.3092, 0.9595], ["Hf", 0.4854, 0.803, 0.9369], ["O", 0.1519, 0.9793, 0.9124], ["O", 0.5079, 0.5025, 0.6689], ["O", 0.1497, 0.5933, 0.7289], ["O", 0.5373, 0.8391, 0.8446], ["O", 0.1625, 0.8351, 0.9569], ["N", 0.3129, 0.6525, 0.6696], ["O", 0.5153, 0.6935, 0.7198], ["Hf", 0.0142, 0.0011, 0.7975], ["O", 0.5478, 0.865, 0.7708], ["Hf", 0.3428, 0.3542, 0.8625], ["Hf", 0.4644, 0.8086, 0.692], ["O", 0.353, 0.8581, 0.7209], ["O", 0.3225, 0.1435, 0.9571], ["O", 0.7141, 0.0031, 0.9009]]}, "structure_after_r2scan": {"lattice_angstrom": [[9.567, 5.524, 0.0], [-9.567, 5.524, 0.0], [0.0, 0.0, 44.753]], "sites_fractional": [["Ga", 0.9998, 0.5067, 0.625], ["Ga", 0.1655, 0.8421, 0.6292], ["Ga", 0.9967, 0.0016, 0.6264], ["Ga", 0.1625, 0.3336, 0.6259], ["Ga", 0.3296, 0.6684, 0.6273], ["Ga", 0.3349, 0.1702, 0.6282], ["Ga", 0.4978, 0.503, 0.627], ["Ga", 0.6631, 0.8376, 0.6257], ["Ga", 0.5022, 0.0044, 0.629], ["Ga", 0.6657, 0.3372, 0.6275], ["Ga", 0.8332, 0.6739, 0.6253], ["Ga", 0.8313, 0.1733, 0.6252], ["N", 0.1656, 0.6744, 0.6127], ["N", 0.3367, 0.0057, 0.6132], ["N", 0.167, 0.1682, 0.6134], ["N", 0.3307, 0.5005, 0.6128], ["N", 0.4963, 0.8365, 0.6125], ["N", 0.5002, 0.3374, 0.6131], ["N", 0.6641, 0.6701, 0.6124], ["N", 0.8307, 0.0049, 0.6123], ["N", 0.6643, 0.1716, 0.6126], ["N", 0.8308, 0.504, 0.6128], ["N", 0.9985, 0.8379, 0.6118], ["N", 0.9985, 0.3387, 0.6115], ["Ga", 0.1672, 0.6688, 0.5693], ["Ga", 0.3341, 0.0006, 0.5698], ["Ga", 0.1674, 0.1667, 0.5693], ["Ga", 0.3333, 0.5003, 0.5691], ["Ga", 0.499, 0.8341, 0.5692], ["Ga", 0.4999, 0.3335, 0.5694], ["Ga", 0.6662, 0.6669, 0.5688], ["Ga", 0.833, 0.0004, 0.5688], ["Ga", 0.6653, 0.1667, 0.5691], ["Ga", 0.8326, 0.5001, 0.5689], ["Ga", 0.0007, 0.8341, 0.5688], ["Ga", 0.9999, 0.3341, 0.5684], ["N", 0.0, 0.5, 0.5546], ["N", 0.1667, 0.8333, 0.5546], ["N", 0.0, 0.0, 0.5546], ["N", 0.1667, 0.3333, 0.5546], ["N", 0.3333, 0.6667, 0.5546], ["N", 0.3333, 0.1667, 0.5546], ["N", 0.5, 0.5, 0.5546], ["N", 0.6667, 0.8333, 0.5546], ["N", 0.5, 0.0, 0.5546], ["N", 0.6667, 0.3333, 0.5546], ["N", 0.8333, 0.6667, 0.5546], ["N", 0.8333, 0.1667, 0.5546], ["Ga", 0.0, 0.5, 0.5109], ["Ga", 0.1667, 0.8333, 0.5109], ["Ga", 0.0, 0.0, 0.5109], ["Ga", 0.1667, 0.3333, 0.5109], ["Ga", 0.3333, 0.6667, 0.5109], ["Ga", 0.3333, 0.1667, 0.5109], ["Ga", 0.5, 0.5, 0.5109], ["Ga", 0.6667, 0.8333, 0.5109], ["Ga", 0.5, 0.0, 0.5109], ["Ga", 0.6667, 0.3333, 0.5109], ["Ga", 0.8333, 0.6667, 0.5109], ["Ga", 0.8333, 0.1667, 0.5109], ["N", 0.1667, 0.6667, 0.4966], ["N", 0.3333, 1.0, 0.4966], ["N", 0.1667, 0.1667, 0.4966], ["N", 0.3333, 0.5, 0.4966], ["N", 0.5, 0.8333, 0.4966], ["N", 0.5, 0.3333, 0.4966], ["N", 0.6667, 0.6667, 0.4966], ["N", 0.8333, 1.0, 0.4966], ["N", 0.6667, 0.1667, 0.4966], ["N", 0.8333, 0.5, 0.4966], ["N", 0.0, 0.8333, 0.4966], ["N", 1.0, 0.3333, 0.4966], ["Ga", 0.1667, 0.6667, 0.4528], ["Ga", 0.3333, 1.0, 0.4528], ["Ga", 0.1667, 0.1667, 0.4528], ["Ga", 0.3333, 0.5, 0.4528], ["Ga", 0.5, 0.8333, 0.4528], ["Ga", 0.5, 0.3333, 0.4528], ["Ga", 0.6667, 0.6667, 0.4528], ["Ga", 0.8333, 1.0, 0.4528], ["Ga", 0.6667, 0.1667, 0.4528], ["Ga", 0.8333, 0.5, 0.4528], ["Ga", 0.0, 0.8333, 0.4528], ["Ga", 1.0, 0.3333, 0.4528], ["N", 0.0, 0.5, 0.4385], ["N", 0.1667, 0.8333, 0.4385], ["N", 0.0, 0.0, 0.4385], ["N", 0.1667, 0.3333, 0.4385], ["N", 0.3333, 0.6667, 0.4385], ["N", 0.3333, 0.1667, 0.4385], ["N", 0.5, 0.5, 0.4385], ["N", 0.6667, 0.8333, 0.4385], ["N", 0.5, 0.0, 0.4385], ["N", 0.6667, 0.3333, 0.4385], ["N", 0.8333, 0.6667, 0.4385], ["N", 0.8333, 0.1667, 0.4385], ["Ga", 0.0, 0.5, 0.3948], ["Ga", 0.1667, 0.8333, 0.3948], ["Ga", 0.0, 0.0, 0.3948], ["Ga", 0.1667, 0.3333, 0.3948], ["Ga", 0.3333, 0.6667, 0.3948], ["Ga", 0.3333, 0.1667, 0.3948], ["Ga", 0.5, 0.5, 0.3948], ["Ga", 0.6667, 0.8333, 0.3948], ["Ga", 0.5, 0.0, 0.3948], ["Ga", 0.6667, 0.3333, 0.3948], ["Ga", 0.8333, 0.6667, 0.3948], ["Ga", 0.8333, 0.1667, 0.3948], ["N", 0.1667, 0.6667, 0.3805], ["N", 0.3333, 1.0, 0.3805], ["N", 0.1667, 0.1667, 0.3805], ["N", 0.3333, 0.5, 0.3805], ["N", 0.5, 0.8333, 0.3805], ["N", 0.5, 0.3333, 0.3805], ["N", 0.6667, 0.6667, 0.3805], ["N", 0.8333, 1.0, 0.3805], ["N", 0.6667, 0.1667, 0.3805], ["N", 0.8333, 0.5, 0.3805], ["N", 0.0, 0.8333, 0.3805], ["N", 1.0, 0.3333, 0.3805], ["H", 0.3333, 1.0, 0.3577], ["H", 0.1667, 0.1667, 0.3577], ["H", 0.3333, 0.5, 0.3577], ["H", 0.5, 0.8333, 0.3577], ["H", 0.6667, 0.6667, 0.3577], ["H", 0.6667, 0.1667, 0.3577], ["H", 0.8333, 0.5, 0.3577], ["H", 0.0, 0.8333, 0.3577], ["H", 1.0, 0.3333, 0.3577], ["Ga", 0.0014, 0.4931, 0.0017], ["Ga", 0.1688, 0.8298, 0.999], ["Ga", 0.0038, 0.9986, 0.0008], ["Ga", 0.1655, 0.3255, 1.0], ["Ga", 0.3333, 0.6613, 0.9989], ["Ga", 0.3335, 0.1594, 0.9988], ["Ga", 0.4992, 0.4972, 0.0067], ["Ga", 0.6693, 0.8344, 0.0006], ["Ga", 0.5042, 0.9969, 0.9977], ["Ga", 0.6663, 0.3258, 0.9997], ["Ga", 0.8402, 0.6627, 0.0009], ["Ga", 0.8356, 0.1652, 0.9981], ["N", 0.1675, 0.6637, 0.0141], ["N", 0.3363, 0.9965, 0.0137], ["N", 0.1713, 0.1632, 0.0147], ["N", 0.3312, 0.4935, 0.0151], ["N", 0.5008, 0.8291, 0.0145], ["N", 0.4994, 0.3287, 0.0135], ["N", 0.6703, 0.6645, 0.0132], ["N", 0.8366, 0.9985, 0.0145], ["N", 0.6685, 0.1623, 0.0139], ["N", 0.8323, 0.4934, 0.0151], ["N", 0.0031, 0.8316, 0.0145], ["N", 0.0018, 0.3265, 0.015], ["Ga", 0.167, 0.6669, 0.0576], ["Ga", 0.334, 0.9992, 0.0572], ["Ga", 0.1675, 0.1664, 0.0579], ["Ga", 0.331, 0.4994, 0.0587], ["Ga", 0.4997, 0.8335, 0.0576], ["Ga", 0.4997, 0.3306, 0.0583], ["Ga", 0.6688, 0.6684, 0.0584], ["Ga", 0.8342, 0.0009, 0.0577], ["Ga", 0.667, 0.1652, 0.0574], ["Ga", 0.8332, 0.4987, 0.0582], ["Ga", 0.0014, 0.8339, 0.0579], ["Ga", 0.9996, 0.3316, 0.058], ["N", 0.0, 0.5, 0.0723], ["N", 0.1667, 0.8333, 0.0723], ["N", 0.0, 0.0, 0.0723], ["N", 0.1667, 0.3333, 0.0723], ["N", 0.3333, 0.6667, 0.0723], ["N", 0.3333, 0.1667, 0.0723], ["N", 0.5, 0.5, 0.0723], ["N", 0.6667, 0.8333, 0.0723], ["N", 0.5, 0.0, 0.0723], ["N", 0.6667, 0.3333, 0.0723], ["N", 0.8333, 0.6667, 0.0723], ["N", 0.8333, 0.1667, 0.0723], ["Ga", 0.0, 0.5, 0.1161], ["Ga", 0.1667, 0.8333, 0.1161], ["Ga", 0.0, 0.0, 0.1161], ["Ga", 0.1667, 0.3333, 0.1161], ["Ga", 0.3333, 0.6667, 0.1161], ["Ga", 0.3333, 0.1667, 0.1161], ["Ga", 0.5, 0.5, 0.1161], ["Ga", 0.6667, 0.8333, 0.1161], ["Ga", 0.5, 0.0, 0.1161], ["Ga", 0.6667, 0.3333, 0.1161], ["Ga", 0.8333, 0.6667, 0.1161], ["Ga", 0.8333, 0.1667, 0.1161], ["N", 0.1667, 0.6667, 0.1304], ["N", 0.3333, 1.0, 0.1304], ["N", 0.1667, 0.1667, 0.1304], ["N", 0.3333, 0.5, 0.1304], ["N", 0.5, 0.8333, 0.1304], ["N", 0.5, 0.3333, 0.1304], ["N", 0.6667, 0.6667, 0.1304], ["N", 0.8333, 1.0, 0.1304], ["N", 0.6667, 0.1667, 0.1304], ["N", 0.8333, 0.5, 0.1304], ["N", 0.0, 0.8333, 0.1304], ["N", 1.0, 0.3333, 0.1304], ["Ga", 0.1667, 0.6667, 0.1741], ["Ga", 0.3333, 1.0, 0.1741], ["Ga", 0.1667, 0.1667, 0.1741], ["Ga", 0.3333, 0.5, 0.1741], ["Ga", 0.5, 0.8333, 0.1741], ["Ga", 0.5, 0.3333, 0.1741], ["Ga", 0.6667, 0.6667, 0.1741], ["Ga", 0.8333, 1.0, 0.1741], ["Ga", 0.6667, 0.1667, 0.1741], ["Ga", 0.8333, 0.5, 0.1741], ["Ga", 0.0, 0.8333, 0.1741], ["Ga", 1.0, 0.3333, 0.1741], ["N", 0.0, 0.5, 0.1884], ["N", 0.1667, 0.8333, 0.1884], ["N", 0.0, 0.0, 0.1884], ["N", 0.1667, 0.3333, 0.1884], ["N", 0.3333, 0.6667, 0.1884], ["N", 0.3333, 0.1667, 0.1884], ["N", 0.5, 0.5, 0.1884], ["N", 0.6667, 0.8333, 0.1884], ["N", 0.5, 0.0, 0.1884], ["N", 0.6667, 0.3333, 0.1884], ["N", 0.8333, 0.6667, 0.1884], ["N", 0.8333, 0.1667, 0.1884], ["Ga", 0.0, 0.5, 0.2321], ["Ga", 0.1667, 0.8333, 0.2321], ["Ga", 0.0, 0.0, 0.2321], ["Ga", 0.1667, 0.3333, 0.2321], ["Ga", 0.3333, 0.6667, 0.2321], ["Ga", 0.3333, 0.1667, 0.2321], ["Ga", 0.5, 0.5, 0.2321], ["Ga", 0.6667, 0.8333, 0.2321], ["Ga", 0.5, 0.0, 0.2321], ["Ga", 0.6667, 0.3333, 0.2321], ["Ga", 0.8333, 0.6667, 0.2321], ["Ga", 0.8333, 0.1667, 0.2321], ["N", 0.1667, 0.6667, 0.2464], ["N", 0.3333, 1.0, 0.2464], ["N", 0.1667, 0.1667, 0.2464], ["N", 0.3333, 0.5, 0.2464], ["N", 0.5, 0.8333, 0.2464], ["N", 0.5, 0.3333, 0.2464], ["N", 0.6667, 0.6667, 0.2464], ["N", 0.8333, 1.0, 0.2464], ["N", 0.6667, 0.1667, 0.2464], ["N", 0.8333, 0.5, 0.2464], ["N", 0.0, 0.8333, 0.2464], ["N", 1.0, 0.3333, 0.2464], ["H", 0.3333, 1.0, 0.2692], ["H", 0.1667, 0.1667, 0.2692], ["H", 0.3333, 0.5, 0.2692], ["H", 0.5, 0.8333, 0.2692], ["H", 0.6667, 0.6667, 0.2692], ["H", 0.6667, 0.1667, 0.2692], ["H", 0.8333, 0.5, 0.2692], ["H", 0.0, 0.8333, 0.2692], ["H", 1.0, 0.3333, 0.2692], ["Hf", 0.4623, 0.8902, 0.8071], ["O", 0.9728, 0.0056, 0.6672], ["O", 0.3605, 0.8283, 0.9068], ["O", 0.3676, 0.1914, 0.6699], ["O", 0.7198, 0.0533, 0.8104], ["Hf", 0.9879, 0.4128, 0.755], ["Hf", 0.4413, 0.1036, 0.8527], ["O", 0.2688, 0.8251, 0.7856], ["O", 0.497, 0.0913, 0.8072], ["O", 0.2211, 0.1529, 0.7813], ["O", 0.8197, 0.8853, 0.7817], ["O", 0.5586, 0.5322, 0.8606], ["Hf", 0.7566, 0.9993, 0.8519], ["O", 0.9643, 0.0573, 0.8376], ["O", 0.2422, 0.3571, 0.8334], ["O", 0.2016, 0.9621, 0.7263], ["Hf", 0.1609, 0.2502, 0.7496], ["O", 0.6654, 0.327, 0.9588], ["O", 0.0758, 0.6142, 0.8421], ["O", 0.0134, 0.5942, 0.7749], ["O", 0.8365, 0.8169, 0.9208], ["O", 0.9824, 0.6997, 0.7191], ["O", 0.6789, 0.3471, 0.6702], ["La", 0.8063, 0.6739, 0.7619], ["O", 0.3521, 0.8935, 0.848], ["Hf", 0.342, 0.011, 0.6925], ["O", 0.8269, 0.8239, 0.7184], ["O", 0.8431, 0.3586, 0.9028], ["O", 0.2983, 0.341, 0.9054], ["N", 0.6744, 0.5212, 0.7167], ["O", 0.7682, 0.4231, 0.8479], ["Hf", 0.3443, 0.9858, 0.9323], ["Hf", 0.071, 0.7422, 0.8105], ["Hf", 0.9651, 0.1596, 0.6931], ["O", 0.9977, 0.515, 0.6672], ["Hf", 0.8327, 0.4693, 0.9393], ["O", 0.3679, 0.3484, 0.7339], ["Hf", 0.1586, 0.4746, 0.8268], ["O", 0.2351, 0.5422, 0.8725], ["N", 0.6579, 0.1421, 0.8585], ["Hf", 0.0484, 0.9757, 0.8685], ["N", 0.5183, 0.0108, 0.6724], ["Hf", 0.769, 0.0301, 0.7672], ["O", 0.9543, 0.3412, 0.8267], ["O", 0.567, 0.5393, 0.7884], ["Hf", 0.6593, 0.4979, 0.8243], ["O", 0.5211, 0.7133, 0.8998], ["O", 0.675, 0.8486, 0.9592], ["Hf", 0.7559, 0.2642, 0.817], ["Hf", 0.024, 0.8975, 0.6994], ["Hf", 0.9245, 0.5605, 0.8738], ["N", 0.4962, 0.9831, 0.9558], ["Hf", 0.8524, 0.0039, 0.9346], ["O", 0.475, 0.1274, 0.8996], ["Hf", 0.1881, 0.1748, 0.9315], ["O", 0.0411, 0.8454, 0.7736], ["O", 0.8733, 0.6518, 0.9609], ["N", 0.0641, 0.3295, 0.7219], ["O", 0.0693, 0.0909, 0.7195], ["O", 0.8561, 0.6596, 0.8165], ["Hf", 0.6857, 0.1847, 0.6974], ["O", 0.1013, 0.9224, 0.829], ["Hf", 0.6874, 0.6858, 0.8907], ["La", 0.1662, 0.4853, 0.9263], ["Hf", 0.8447, 0.5302, 0.6943], ["O", 0.3405, 0.6659, 0.8175], ["Hf", 0.0032, 0.785, 0.9271], ["O", 0.9816, 0.1406, 0.7735], ["O", 0.8262, 0.1889, 0.6666], ["O", 0.9838, 0.7692, 0.8786], ["O", 0.6833, 0.3764, 0.7925], ["O", 0.9868, 0.4612, 0.9616], ["Hf", 0.146, 0.4986, 0.6895], ["O", 0.1694, 0.4304, 0.7783], ["N", 0.3426, 0.6399, 0.9581], ["O", 0.8335, 0.6832, 0.6672], ["O", 0.4821, 0.2949, 0.8351], ["O", 0.7678, 0.08, 0.7207], ["N", 0.1653, 0.888, 0.6692], ["O", 0.794, 0.8415, 0.864], ["O", 0.7666, 0.5576, 0.9041], ["La", 0.4596, 0.2365, 0.7733], ["O", 0.8419, 0.3777, 0.7194], ["Hf", 0.4938, 0.3575, 0.6991], ["O", 0.0148, 0.0098, 0.9594], ["Hf", 0.3849, 0.7407, 0.8682], ["O", 0.264, 0.1294, 0.8645], ["O", 0.5168, 0.1928, 0.7192], ["Hf", 0.1719, 0.7773, 0.7448], ["O", 0.1241, 0.322, 0.6666], ["O", 0.0302, 0.6178, 0.9145], ["O", 0.8384, 0.1489, 0.9575], ["O", 0.8143, 0.245, 0.7723], ["O", 0.6388, 0.8206, 0.6667], ["Hf", 0.676, 0.1655, 0.9024], ["Hf", 0.6702, 0.6872, 0.6935], ["O", 0.0146, 0.1024, 0.9034], ["La", 0.4218, 0.6084, 0.7678], ["O", 0.1678, 0.308, 0.959], ["Hf", 0.4918, 0.8044, 0.9381], ["O", 0.1588, 0.9775, 0.9115], ["O", 0.512, 0.5028, 0.6685], ["O", 0.1589, 0.5952, 0.7287], ["O", 0.5628, 0.8428, 0.8433], ["O", 0.1703, 0.8402, 0.9576], ["N", 0.3184, 0.6546, 0.6692], ["O", 0.5211, 0.6946, 0.7195], ["Hf", 0.0235, 0.0039, 0.7966], ["O", 0.5538, 0.8647, 0.7711], ["Hf", 0.3588, 0.3444, 0.8627], ["Hf", 0.4701, 0.8098, 0.6919], ["O", 0.3608, 0.8608, 0.7207], ["O", 0.3274, 0.1441, 0.9569], ["O", 0.7274, 0.0137, 0.9004]]}, "definitions": "The barrier for holes is the channel's valence edge less the insulator's, and that for electrons is the insulator's conduction edge less the channel's. By our own rule, the glass's valence edge passes over one filled level for every 20 anions, which in oxides usually puts it 0.2 to 0.7 eV under the highest, and with nitrogen can put it further. Its conduction edge passes over up to as many empty levels that are spread over fewer than ten atoms.", "run_times": ["r²SCAN and HSE06 on the channel's crystal (4 atoms): 11 s on 16 vCPUs (Intel Xeon).", "melt, quench and vibrations of the glass with PET-MAD, 6 runs (100 atoms): 1,601 to 2,308 s each on 4 vCPUs (AMD EPYC).", "r²SCAN relaxation of the glass in the DFT code, 6 runs (100 atoms): 247 to 992 s each on 16 vCPUs (Intel Xeon).", "levels of the glass in the DFT code, once with HSE06 and twice with dielectric-dependent PBE0, 6 runs (100 atoms): 444 to 2,434 s each on 16 vCPUs (AMD EPYC, Intel Xeon).", "melt and quench of the insulator on the channel with PET-MAD, 10 runs (282 atoms): 756 to 1,665 s each on 16 vCPUs (AMD EPYC, Intel Xeon).", "r²SCAN relaxation of the stack in the DFT code, 10 runs (372 atoms): 411 to 921 s each on 16 vCPUs (AMD EPYC, Intel Xeon)."]}